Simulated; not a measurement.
{"formula": "Ir2InSi", "space_group": "P2/m", "property": "relaxed structure and formation energy", "method": {"name": "r²SCAN", "program": "our DFT code", "known_error": "On alloys and other crystals with few anions or none in our tests, it missed measured formation enthalpies by 0.05 eV per atom and volumes by 1.5% on average. Its competing phases and elements may have used any of our builds. Put on one zero, their energies agreed within 0.13 meV per atom in nine of ten, but about one magnetic run in fifty ended in another state."}, "notes": ["A learned potential took the relaxation's first steps, and DFT finished it. No distortion of lower symmetry was looked for, except any that an order of spins or orbitals brings, so the crystal may be unstable against one.", "The values with spin–orbit coupling rest on a further run, with no atom moved. All the others leave it out. In our tests on six compounds, our DFT code and VASP differed by 0.01 eV per atom on average in the coupling's effect on the formation energy.", "The hull is built from a list of measured and predicted phases of these elements, in the same method. Most of those were relaxed by a learned potential and then loosely by DFT, which in a few left the potential's cell as it was.", "In our tests the cohesive energies of 22 transition metals missed by 0.4 eV per atom on average, and a compound carries its elements' errors in proportion.", "The states at the Fermi level are averaged over about 0.1 eV.", "The formation energy is relative to fcc Ir, tetragonal In and diamond Si.", "Our list of phases has no other structure of this formula, so none was compared."], "values": {"formation_energy_eV_per_atom": -0.429, "energy_above_hull_meV_per_atom": 101, "cohesive_energy_eV_per_atom": 5.76, "band_gap_eV": 0.0, "states_at_fermi_level_per_eV_per_atom": 0.19, "unenhanced_sommerfeld_coefficient_mJ_per_K2_per_mol_of_atoms": 0.44, "density_g_per_cm3": 14.37, "volume_Å3_per_atom": 15.23, "magnetic_order": "none", "formation_energy_with_spin_orbit_eV_per_atom": -0.402, "band_gap_with_spin_orbit_eV": 0.0, "states_at_fermi_level_with_spin_orbit_per_eV_per_atom": 0.2, "dimensions_of_bonding": 3, "is_polar": false, "nearest_neighbours_Å": {"Ir–Si": 2.46, "Ir–In": 2.79}, "neighbours": {"Ir": "4 Si (2 at 2.46 and 2 at 2.54 Å), 4 In (2 at 2.79 and 2 at 3.26 Å) and 5 Ir (1 at 2.84, 2 at 2.90 and 2 at 2.92 Å)", "In": "8 Ir (4 at 2.79 and 4 at 3.26 Å) and 4 In (2 at 2.90 and 2 at 2.92 Å)", "Si": "8 Ir (4 at 2.46 and 4 at 2.54 Å) and 4 Si (2 at 2.90 and 2 at 2.92 Å)"}, "shortest_distances_of_other_pairs_Å": {"In–Si": 3.62}, "lowest_mixture_of_other_formulas": [{"formula": "Ir3Si2", "space_group": "P-3m1", "share_of_atoms": 0.625, "formation_energy_eV_per_atom": -0.68, "structure_is_by_analogy": true}, {"formula": "IrIn2", "space_group": "Fm-3m", "share_of_atoms": 0.375, "formation_energy_eV_per_atom": -0.282, "structure_is_from": "Alexandria"}], "energy_above_that_mixture_meV_per_atom": 101}, "structure": {"cell": {"a": 2.921, "b": 2.897, "c": 7.248, "beta": 96.62}, "sites": [["Ir", "2m", 0.4216, 0, 0.3027], ["In", "1b", 0, 0.5, 0], ["Si", "1f", 0, 0.5, 0.5]], "relaxed_in": "r²SCAN", "before_relaxation": {"source": "a calculated one from the Alexandria database", "space_group": "P2/m", "cell": {"a": 2.94, "b": 2.923, "c": 7.288, "beta": 96.01}, "sites": [["Ir", "2m", 0.425, 0, 0.3018], ["In", "1b", 0, 0.5, 0], ["Si", "1f", 0, 0.5, 0.5]]}}, "notes_on_the_results": {"notes": ["No lower state came from starting with parallel spins."]}, "run_times": {"relaxation_and_ground_state": ["The learned potential PET-MAD, first guess at the structure, which DFT may not use (4 atoms): 14 s on 4 vCPUs (AMD EPYC).", "Our DFT code, r²SCAN single point, 4 runs (4 atoms): from 8 s (140 k-points, spin-polarised) to 20 s (540 k-points, spin-polarised, light settings) on 4 vCPUs (Intel Xeon), summing to 52 s.", "Our DFT code, r²SCAN relaxation (4 atoms, 616 k-points, 7 steps): 31 s on 4 vCPUs (Intel Xeon).", "Our DFT code, r²SCAN relaxation (4 atoms, 3,528 k-points, 7 steps): 43 s on 16 vCPUs (Intel Xeon).", "Our DFT code, r²SCAN single point with band energies (4 atoms, 720 k-points, bands at 936 k-points): 8 s on 16 vCPUs (Intel Xeon).", "Our DFT code, r²SCAN single point with density of states (4 atoms, 2,304 k-points): 7 s on 16 vCPUs (AMD EPYC).", "Our DFT code, r²SCAN+SOC single point with density of states (4 atoms, 2,304 k-points): 15 s on 16 vCPUs (AMD EPYC).", "Together these used 26 vCPU-minutes."]}}